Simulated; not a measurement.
{"formula": "Ca2HfIr4Ge3", "space_group": "P-4m2", "property": "plasma frequency and Fermi velocity", "method": {"name": "r²SCAN", "program": "The DFT code and BoltzTraP2 26.3.1", "known_error": "In our tests on 28 metals, its plasma frequencies missed the measured ones by 13% in the median and were mostly too high, most of all in the magnets Fe and FeSn, at 1.7 and 2.6 times the measured."}, "notes": ["BoltzTraP2 interpolated the bands from 276 irreducible k-points. The sums over the Fermi surface are at 300 K, without spin–orbit coupling. The plasma frequency is Drude's, unscreened. All electrons are taken to have one mean free path λ, which isn't calculated. Correlations that make electrons heavier are left out."], "structure": {"cell": {"a": 4.149, "c": 10.852}, "sites": [["Ca", "2g", 0, 0.5, 0.2686], ["Hf", "1a", 0, 0, 0], ["Ir", "1c", 0.5, 0.5, 0.5], ["Ir", "1d", 0, 0, 0.5], ["Ir", "2g", 0, 0.5, 0.855], ["Ge", "1b", 0.5, 0.5, 0], ["Ge", "2g", 0, 0.5, 0.6242]], "relaxed_in": "r²SCAN", "starting_structure": "a calculated one from the Alexandria database"}, "values": {"plasma_frequency_eV": 3.07, "rms_fermi_velocity_1e5_m_per_s": 4.0, "resistivity_times_mean_free_path_1e-16_ohm_m2": 21.8, "lowest_plasma_frequency_eV": 2.06, "highest_plasma_frequency_eV": 3.46, "resistivity_times_mean_free_path_along_best_axis_1e-16_ohm_m2": 16.8, "resistivity_times_mean_free_path_along_worst_axis_1e-16_ohm_m2": 54.2}, "ground_state": {"method": "r²SCAN", "program": "dft", "energy_above_hull_meV_per_atom": 22, "magnetic_order": "none"}, "notes_on_the_results": {"notes": ["The plasma frequency is 3.46 eV in the ab plane and 2.06 along c, with a root mean square of 3.07. On their own k-mesh, these sums have 0.42 states per eV and atom at the Fermi level.", "The resistivity times λ is 16.8 × 10⁻¹⁶ Ω m² in the ab plane and 54.2 along c, with a harmonic mean of 21.8."]}, "run_times": {"this_property": ["r²SCAN single point with band energies (10 atoms, 256 k-points, bands at 50 k-points): 33 s on 4 vCPUs (AMD EPYC).", "r²SCAN single point with band energies, 4 runs (10 atoms, 256 k-points): from 15 s (bands at 126 k-points) to 36 s (bands at 276 k-points) on 16 vCPUs, summing to 1.8 min.", "BoltzTraP2, band interpolation and Boltzmann transport, 3 runs (10 atoms, 7 bands): from 3 s (50 irreducible k-points) to 4 s (276 irreducible k-points) on 4 vCPUs (AMD EPYC), summing to 10 s.", "Together these used 32 vCPU-minutes."]}}